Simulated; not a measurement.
{"formula": "Zr2FePdSb2", "space_group": "I-42d", "property": "band gap under pressure", "method": {"name": "r²SCAN, from cells of slightly less and more volume with the shape and atoms relaxed, at 0 K", "program": "dft", "known_error": "In our tests of r²SCAN on nine mostly stiff crystals without moments, the gap's dE/d ln V was on average 1.0 eV from the measured one and its dE/dP 7 meV per GPa, though a soft crystal's error per GPa can be many times that."}, "notes": ["The slopes leave out spin–orbit coupling, which can change them."], "caution": "Some of these results are doubtful; see the notes after them.", "structure": {"cell": {"a": 6.241, "c": 12.358}, "sites": [["Zr", "8d", 0.2376, 0.25, 0.125], ["Fe", "4a", 0, 0, 0], ["Pd", "4b", 0, 0, 0.5], ["Sb", "8d", 0.7644, 0.25, 0.125]], "relaxed_in": "r²SCAN", "starting_structure": "a calculated one from the Open Quantum Materials Database"}, "values": {"gap_slope_with_pressure_meV_per_GPa": 5.1, "gap_slope_with_log_volume_eV": -0.7, "least_direct_gap_slope_with_log_volume_eV": -1.49, "hydrostatic_bulk_modulus_GPa": 138}, "ground_state": {"method": "r²SCAN", "program": "dft", "energy_above_hull_meV_per_atom": 0, "band_gap_eV": 0.86, "band_gap_with_spin_orbit_eV": 0.86, "magnetic_order": "none"}, "notes_on_the_results": {"notes": ["With 2% less and more volume (steps of 0.02 in ln V), and the shape and atoms relaxed, the pressure changes by +2.89 and −2.63 GPa, which is a bulk modulus of 138 GPa. Each 1% of volume changes a by 0.34% and c by 0.33%.", "The r²SCAN gap changes by +14 meV when squeezed and by −14 meV when stretched, so dE/d ln V is −0.70 eV and dE/dP is 5.1 meV per GPa.", "The least direct gap changes by +30 meV when squeezed and by −30 meV when stretched, so its dE/d ln V is −1.49 eV and its dE/dP is 10.8 meV per GPa.", "A slope of under 1 eV in the volume is within the method's error, so even its sign is unsure.", "The remaining notes are on the crystal's structure and ground state.", "Without spin–orbit coupling, a narrow gap in r²SCAN of a compound of Sb, Te, Hg or Tl can be too wide as well as too narrow."]}, "run_times": {"this_property": ["r²SCAN relaxation in a fixed cell, 5 runs (12 atoms, 147 k-points): from 8 s (1 step) to 16 s (3 steps) on 16 vCPUs (AMD EPYC), summing to 65 s.", "r²SCAN single point with band energies, 3 runs (12 atoms, 5×5×5 k-mesh, bands at 34 k-points): 26 to 37 s each on 4 vCPUs (AMD EPYC), summing to 99 s.", "Together these used 24 vCPU-minutes."]}}